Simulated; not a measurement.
{"formula": "CsTl2CeBr6", "space_group": "P2_1/c", "property": "orbital make-up of the electronic states", "method": {"name": "r²SCAN+U (U = 1 eV on Ce), with Löwdin's projections of the states", "program": "dft", "known_error": "We haven't tested it with a U on an f shell, and without a U another choice of orbitals often changes a share by 10 to 60% of itself, and typically moves a centre by 0.1 eV, or by 0.3 for an early metal's d and 0.7 for a metal's p."}, "notes": ["The DFT code projects the states on free atoms' orbitals, made orthogonal by Löwdin's method, and our own script averages over energy, so counts and shares are approximate.", "A shell's centre is the mean energy of the middle 80% of its filled states, over all its element's atoms, and its marks are the means around their 10% and 90% points. Its count includes its share of the bonds, so a formally empty shell has one too.", "Energies are from the valence-band top, and states are counted down to −12 eV, or −17 for Cs 5p, Tl 6s, Tl 6p, Ce 5d and Br 4p. A shell may have gaps between its marks, so its centre is a mean and needn't be a level. Weight in a distant band can pull a mark far out, and the centre too.", "The U lowers the filled states of the shell that it acts on and raises the empty ones, so these figures depend on its size.", "The shares of the highest filled and the lowest empty state are means over any states that are degenerate with them. Those within 0.3 eV can differ, since a flatter band nearby can outweigh that state.", "The rest of the states lies in shells that aren't named, such as most elements' outer s, or in no orbital, as between the atoms. Most metals' empty p shells aren't projected on, so their neighbours' counts and shares take in part of that weight.", "The empty d shell of Cs isn't projected on, so the other atoms' shares take in part of that weight.", "The d shell of Ce is wide enough to take in part of the neighbours' states, so its weight in the filled states can be too high.", "These states are calculated without spin–orbit coupling, which would split Br 4p, Ce 4f, Cs 5p and Tl 6p.", "The remaining notes are on the crystal's structure and ground state.", "In our tests on UO₂, CeO₂ and CeF₃, the gap in r²SCAN+U was about 1 to 3 eV too narrow (against the measured gaps in Chen and Kaltsoyannis, J. Phys. Chem. C 126, 11426, 2022; Lukens et al., Chemical Science, 2023; and Itoh et al., Journal of Luminescence, 2009).", "r²SCAN+U can choose the wrong magnetic order, or give one to a crystal that really has none."], "caution": "The crystal's structure or ground state is in some doubt; see the notes after the results.", "structure": {"cell": {"a": 7.855, "b": 9.174, "c": 13.372, "beta": 121.41}, "sites": [["Cs", "2a", 0, 0, 0], ["Tl", "4e", 0.1999, 0.062, 0.7225], ["Ce", "2d", 0.5, 0, 0.5], ["Br", "4e", 0.1501, 0.1533, 0.4681], ["Br", "4e", 0.2347, 0.7497, 0.8837], ["Br", "4e", 0.4335, 0.1103, 0.2771]], "relaxed_in": "r²SCAN+U (U = 1 eV on Ce)", "starting_structure": "a calculated one from the Alexandria database"}, "values": {"filled_shells": {"Cs 5p": {"electrons_per_atom": 6.0, "centre_eV": -7.94, "lower_mark_eV": -8.0, "upper_mark_eV": -7.9}, "Tl 6s": {"electrons_per_atom": 2.0, "centre_eV": -4.3, "lower_mark_eV": -5.2, "upper_mark_eV": -1.3}, "Tl 6p": {"electrons_per_atom": 0.7, "centre_eV": null, "lower_mark_eV": null, "upper_mark_eV": -1.9}, "Ce 5d": {"electrons_per_atom": 1.6, "centre_eV": null, "lower_mark_eV": null, "upper_mark_eV": -2.0}, "Ce 4f": {"electrons_per_atom": 1.2, "centre_eV": -0.17, "lower_mark_eV": -1.8, "upper_mark_eV": 0.0}, "Br 4p": {"electrons_per_atom": 5.4, "centre_eV": -2.24, "lower_mark_eV": -3.2, "upper_mark_eV": -1.5}}, "shares_within_0.3_eV_of_the_valence_band_top_percent": {"Ce 4f": 100}, "shares_within_0.3_eV_of_the_conduction_band_bottom_percent": {"Ce 4f": 96, "Br 4p": 3, "the rest": 1}, "shares_of_the_highest_filled_state_percent": {"Ce 4f": 100}, "shares_of_the_lowest_empty_state_percent": {"Ce 4f": 96, "Br 4p": 3, "the rest": 1}, "other_spins_edge_below_the_valence_band_top_eV": 0.9, "other_spins_edge_above_the_conduction_band_bottom_eV": 0.84, "top_and_bottom_have_opposite_spins": false}, "ground_state": {"method": "r²SCAN+U", "program": "dft", "energy_above_hull_meV_per_atom": 31, "magnetic_order": "ferromagnetic", "kind_of_order_is_decided_in_this_method": false}, "notes_on_the_results": {"notes": ["Part of Tl 6p lies far down, among the s bands, which pull its lower mark down to −14.4 eV, and can pull its centre too, which comes out at −4.12 eV, so neither is given as a value.", "Part of Ce 5d lies far down, among the s bands, which pull its lower mark down to −13.9 eV, and can pull its centre too, which comes out at −3.85 eV, so neither is given as a value.", "The highest energy at which Cs 5p holds most of the states is −7.90 eV, and the next band begins 2.60 eV above that.", "The remaining notes are on the crystal's structure and ground state.", "The magnetic order is undecided, since the lowest states are too close to rank with confidence. The spins lie 7.9 Å or more apart and hardly couple, so they would be paramagnetic at all but the lowest temperatures.", "The electrons with a U may settle in several states, and this is the lowest that a search found in this cell."]}, "run_times": {"this_property": ["r²SCAN+U single point with density of states (20 atoms, 36 k-points, 210-point k-mesh for the density of states, spin-polarised): 4.1 min on 16 vCPUs (Intel Xeon)."]}}